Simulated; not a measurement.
{"series": "Ions by the loss of H from RhH(PF3)ₙ, in the gas", "what_changes": "the number of PF3 ligands, n", "about": "These values are gathered from the members' own records, and the series may have further members that aren't given here. A pair of members is compared in the methods that have both. The methods disagree on it if two put it in opposite orders, each by more than any stated margin, and it's otherwise too close to tell if one is within that margin. Signs are counted likewise. A percentage is null where the mean size is within the margin. Agreement between methods doesn't show that they're right.", "quantities": [{"quantity": "the threshold at 0 K of dissociative attachment, with the electron on what is lost, in eV", "methods_and_checks": ["A threshold is the least energy that an electron has to bring for the parts at rest, with no barrier or resonance calculated, and a negative one means that the step gives out energy. Single points in PySCF, in a triple-zeta basis with diffuse functions (quadruple zeta for CCSD(T)), on ωB97X-D3(BJ) structures, with a shared spin–orbit shift and, unless the value is vertical, zero-point energy. A member may never have been made. Each ion has the lowest form that any start reached. Other isomers weren't searched for, and may lie lower. Thresholds of attachment aren't checked against measurements."], "members": [{"member": "e⁻ + RhH → Rh + H⁻", "note": "The doublet of Rh lies too close to its quartet to be sure of its spin. One determinant may give only part of the spin–orbit lowering of the free Rh, so thresholds that produce it may be too high.", "ωB97M-V": 2.22, "PBE0-D3(BJ)": 2.22, "r²SCAN-D4": 2.27, "B2GP-PLYP-D3(BJ)": 2.25, "CCSD(T)": 2.16}, {"member": "e⁻ + RhH(PF3) → Rh(PF3) + H⁻", "ωB97M-V": 1.87, "PBE0-D3(BJ)": 2.08, "r²SCAN-D4": 2.2, "B2GP-PLYP-D3(BJ)": 2.21, "CCSD(T)": 2.17}, {"member": "e⁻ + RhH(PF3)2 → Rh(PF3)2 + H⁻", "ωB97M-V": 2.02, "PBE0-D3(BJ)": 2.09, "r²SCAN-D4": 2.08, "B2GP-PLYP-D3(BJ)": 2.22}, {"member": "e⁻ + RhH(PF3)3 → Rh(PF3)3 + H⁻", "ωB97M-V": 2.41, "PBE0-D3(BJ)": 2.47, "r²SCAN-D4": 2.41, "B2GP-PLYP-D3(BJ)": 2.64}, {"member": "e⁻ + RhH(PF3)4 → Rh(PF3)4 + H⁻", "ωB97M-V": 2.48, "PBE0-D3(BJ)": 2.51, "r²SCAN-D4": 2.44, "B2GP-PLYP-D3(BJ)": 2.69}], "agreement": {"margin": 0.05, "all methods": {"on_each_member's_sign": {"agree": 5, "disagree": 0}, "on_each_pair's_order": {"agree": 6, "disagree": 1, "too_close_to_tell": 3}}, "PBE0-D3(BJ) against ωB97M-V": {"on_each_member's_sign": {"agree": 5, "disagree": 0}, "on_each_pair's_order": {"agree": 8, "disagree": 0, "too_close_to_tell": 2}, "mean_difference": 0.074, "mean_absolute_difference_as_percent_of_the_mean_size": 3.4, "mean_absolute_difference_in_changes_between_members_as_percent_of_their_mean_size": 28.6}, "r²SCAN-D4 against ωB97M-V": {"on_each_member's_sign": {"agree": 5, "disagree": 0}, "on_each_pair's_order": {"agree": 8, "disagree": 1, "too_close_to_tell": 1}, "mean_difference": 0.08, "mean_absolute_difference_as_percent_of_the_mean_size": 4.4, "mean_absolute_difference_in_changes_between_members_as_percent_of_their_mean_size": 49.7}, "B2GP-PLYP-D3(BJ) against ωB97M-V": {"on_each_member's_sign": {"agree": 5, "disagree": 0}, "on_each_pair's_order": {"agree": 6, "disagree": 0, "too_close_to_tell": 4}, "mean_difference": 0.202, "mean_absolute_difference_as_percent_of_the_mean_size": 9.2, "mean_absolute_difference_in_changes_between_members_as_percent_of_their_mean_size": 40.4}, "CCSD(T) against ωB97M-V": {"on_each_member's_sign": {"agree": 2, "disagree": 0}, "on_each_pair's_order": {"agree": 0, "disagree": 0, "too_close_to_tell": 1}, "mean_difference": 0.12, "mean_absolute_difference_as_percent_of_the_mean_size": 8.8, "mean_absolute_difference_in_changes_between_members_as_percent_of_their_mean_size": 102.9}}}, {"quantity": "the threshold at 0 K of dissociative ionisation, in eV", "methods_and_checks": ["A threshold is the least energy that an electron has to bring for the parts at rest, with no barrier or resonance calculated, and a negative one means that the step gives out energy. Single points in PySCF, in a triple-zeta basis with diffuse functions (quadruple zeta for CCSD(T)), on ωB97X-D3(BJ) structures, with a shared spin–orbit shift and, unless the value is vertical, zero-point energy. A member may never have been made. Each ion has the lowest form that any start reached. Other isomers weren't searched for, and may lie lower. The check that follows covers only the members that are marked as within it. On 16 measured thresholds of dissociative ionisation (of halomethanes, three hydrides and three carbonyls), ωB97M-V is off by a mean of 0.25 eV (2.1%), which passes the limit of 3% that was set beforehand, as do its trends."], "members": [{"member": "e⁻ + RhH → Rh⁺ + H + 2 e⁻", "note": "One determinant may give only part of the spin–orbit lowering of the free Rh⁺, so thresholds that produce it may be too high.", "ωB97M-V": 10.09, "PBE0-D3(BJ)": 10.33, "r²SCAN-D4": 10.65, "B2GP-PLYP-D3(BJ)": 10.16, "CCSD(T)": 10.32}, {"member": "e⁻ + RhH(PF3) → Rh(PF3)⁺ + H + 2 e⁻", "note": "ωB97M-V is 0.35 eV from CCSD(T) for this value, so the main value is unsure.", "ωB97M-V": 10.39, "PBE0-D3(BJ)": 10.38, "r²SCAN-D4": 10.65, "B2GP-PLYP-D3(BJ)": 10.66, "CCSD(T)": 10.74}, {"member": "e⁻ + RhH(PF3)2 → Rh(PF3)2⁺ + H + 2 e⁻", "ωB97M-V": 10.29, "PBE0-D3(BJ)": 10.19, "r²SCAN-D4": 10.25, "B2GP-PLYP-D3(BJ)": 10.28}, {"member": "e⁻ + RhH(PF3)3 → Rh(PF3)3⁺ + H + 2 e⁻", "ωB97M-V": 10.48, "PBE0-D3(BJ)": 10.41, "r²SCAN-D4": 10.47, "B2GP-PLYP-D3(BJ)": 10.56}, {"member": "e⁻ + RhH(PF3)4 → Rh(PF3)4⁺ + H + 2 e⁻", "ωB97M-V": 10.07, "PBE0-D3(BJ)": 9.98, "r²SCAN-D4": 10.06, "B2GP-PLYP-D3(BJ)": 10.15}], "agreement": {"margin": 0.05, "all methods": {"on_each_member's_sign": {"agree": 5, "disagree": 0}, "on_each_pair's_order": {"agree": 5, "disagree": 3, "too_close_to_tell": 2}}, "PBE0-D3(BJ) against ωB97M-V": {"on_each_member's_sign": {"agree": 5, "disagree": 0}, "on_each_pair's_order": {"agree": 6, "disagree": 1, "too_close_to_tell": 3}, "mean_difference": -0.006, "mean_absolute_difference_as_percent_of_the_mean_size": 1.0, "mean_absolute_difference_in_changes_between_members_as_percent_of_their_mean_size": 67.9}, "r²SCAN-D4 against ωB97M-V": {"on_each_member's_sign": {"agree": 5, "disagree": 0}, "on_each_pair's_order": {"agree": 5, "disagree": 3, "too_close_to_tell": 2}, "mean_difference": 0.152, "mean_absolute_difference_as_percent_of_the_mean_size": 1.7, "mean_absolute_difference_in_changes_between_members_as_percent_of_their_mean_size": 131.2}, "B2GP-PLYP-D3(BJ) against ωB97M-V": {"on_each_member's_sign": {"agree": 5, "disagree": 0}, "on_each_pair's_order": {"agree": 8, "disagree": 1, "too_close_to_tell": 1}, "mean_difference": 0.098, "mean_absolute_difference_as_percent_of_the_mean_size": 1.0, "mean_absolute_difference_in_changes_between_members_as_percent_of_their_mean_size": 50.9}, "CCSD(T) against ωB97M-V": {"on_each_member's_sign": {"agree": 2, "disagree": 0}, "on_each_pair's_order": {"agree": 1, "disagree": 0}, "mean_difference": 0.29, "mean_absolute_difference_as_percent_of_the_mean_size": 2.8, "mean_absolute_difference_in_changes_between_members_as_percent_of_their_mean_size": 40.0}}}, {"quantity": "the threshold at 0 K of dissociative attachment, with the electron on what remains, in eV", "methods_and_checks": ["A threshold is the least energy that an electron has to bring for the parts at rest, with no barrier or resonance calculated, and a negative one means that the step gives out energy. Single points in PySCF, in a triple-zeta basis with diffuse functions (quadruple zeta for CCSD(T)), on ωB97X-D3(BJ) structures, with a shared spin–orbit shift and, unless the value is vertical, zero-point energy. A member may never have been made. Each ion has the lowest form that any start reached. Other isomers weren't searched for, and may lie lower. Thresholds of attachment aren't checked against measurements."], "members": [{"member": "e⁻ + RhH → Rh⁻ + H", "note": "One determinant may give only part of the spin–orbit lowering of the free Rh⁻, so thresholds that produce it may be too high.", "ωB97M-V": 1.98, "PBE0-D3(BJ)": 1.89, "r²SCAN-D4": 1.94, "B2GP-PLYP-D3(BJ)": 1.79, "CCSD(T)": 1.75}, {"member": "e⁻ + RhH(PF3) → Rh(PF3)⁻ + H", "ωB97M-V": 1.52, "PBE0-D3(BJ)": 1.38, "r²SCAN-D4": 1.4, "B2GP-PLYP-D3(BJ)": 1.03, "CCSD(T)": 1.33}, {"member": "e⁻ + RhH(PF3)2 → Rh(PF3)2⁻ + H", "ωB97M-V": 0.37, "PBE0-D3(BJ)": 0.24, "r²SCAN-D4": 0.23, "B2GP-PLYP-D3(BJ)": -0.12}, {"member": "e⁻ + RhH(PF3)3 → Rh(PF3)3⁻ + H", "ωB97M-V": 0.02, "PBE0-D3(BJ)": -0.07, "r²SCAN-D4": -0.09, "B2GP-PLYP-D3(BJ)": -0.34}, {"member": "e⁻ + RhH(PF3)4 → Rh(PF3)4⁻ + H", "ωB97M-V": -0.64, "PBE0-D3(BJ)": -0.69, "r²SCAN-D4": -0.68, "B2GP-PLYP-D3(BJ)": -0.94}], "agreement": {"margin": 0.05, "all methods": {"on_each_member's_sign": {"agree": 3, "disagree": 1, "too_close_to_tell": 1}, "on_each_pair's_order": {"agree": 10, "disagree": 0}}, "PBE0-D3(BJ) against ωB97M-V": {"on_each_member's_sign": {"agree": 4, "disagree": 0, "too_close_to_tell": 1}, "on_each_pair's_order": {"agree": 10, "disagree": 0}, "mean_difference": -0.1, "mean_absolute_difference_as_percent_of_the_mean_size": 11.0, "mean_absolute_difference_in_changes_between_members_as_percent_of_their_mean_size": 3.3}, "r²SCAN-D4 against ωB97M-V": {"on_each_member's_sign": {"agree": 4, "disagree": 0, "too_close_to_tell": 1}, "on_each_pair's_order": {"agree": 10, "disagree": 0}, "mean_difference": -0.09, "mean_absolute_difference_as_percent_of_the_mean_size": 9.9, "mean_absolute_difference_in_changes_between_members_as_percent_of_their_mean_size": 4.2}, "B2GP-PLYP-D3(BJ) against ωB97M-V": {"on_each_member's_sign": {"agree": 3, "disagree": 1, "too_close_to_tell": 1}, "on_each_pair's_order": {"agree": 10, "disagree": 0}, "mean_difference": -0.366, "mean_absolute_difference_as_percent_of_the_mean_size": 40.4, "mean_absolute_difference_in_changes_between_members_as_percent_of_their_mean_size": 11.7}, "CCSD(T) against ωB97M-V": {"on_each_member's_sign": {"agree": 2, "disagree": 0}, "on_each_pair's_order": {"agree": 1, "disagree": 0}, "mean_difference": -0.21, "mean_absolute_difference_as_percent_of_the_mean_size": 12.0, "mean_absolute_difference_in_changes_between_members_as_percent_of_their_mean_size": 8.7}}}]}